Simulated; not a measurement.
{"material": "amorphous In₅₀Hf₂₄Zn₁₄Sn₁₂ oxide", "nominal_atomic_percent": {"Hf": 9.2, "In": 19.16, "O": 61.69, "Sn": 4.6, "Zn": 5.36}, "how_its_cells_were_made": "The learned potential PET-MAD-S 1.6 cooled 6 melts of about 100 atoms (starting temperature 3700 to 4500 K) at 82 to 290 K/ps, with its pressure corrected to DFT's, to 45% of their starting temperature, and then to 300 K in a few ps. VASP, in r²SCAN+rVV10 without spin, then relaxed each glass's atoms and volume at 0 K. Springs kept the hot anions from pairing. So fast a quench leaves more disorder than a real glass has, and the composition may really crystallise or unmix.", "cells": 6, "density": {"method": "The volume that VASP's r²SCAN+rVV10 gave after the learned potential's quench.", "known_error": "It was 4% from the measured density (root mean square) in 45 oxide glasses and dense films.", "g_per_cm3": 7.35}, "thermal_conductivity": {"method": "Calculated by the harmonic theory of Allen and Feldman, in r²SCAN+rVV10 without spin, by our plane-wave PAW DFT code. That relaxed each cell's atoms again at its volume, to 0.003 eV/Å, and found its force constants by perturbation theory, at 500 eV and Γ. They were interpolated to 4×4×4 wavevectors, with the long-ranged forces of the Born charges. A mode's diffusivity sums its couplings to the others by the heat flux, and we gave that sum's delta function a Gaussian's standard deviation of 0.97 to 1.1 meV, which is four spacings of the lower half of the modes. The modes have Bose–Einstein statistics, and the structure is frozen at every temperature. Anharmonicity, the long free paths of sound waves, any electrons' heat and a film's interfaces are left out.", "known_error": "It usually reads low, and it failed its check on films. For about 55 bulk oxide glasses at room temperature, it gave a median 0.8 of the measured value, and 0.65 to 1.1 for eight in ten. About a quarter of those were measured as diffusivities, which we multiplied by our own heat capacities. For 19 oxide and nitride films the median was 0.8 too, but that range was 0.5 to 1.6, and it predicted the changes between one laboratory's films no better than assuming none. In–Zn and In–Ga–Zn oxides read 0.45 to 0.75, and no oxide of Hf or Zr could be checked. Other temperatures are nearly unchecked, and the cold values can be much lower still, as Si₃N₄'s was at 100 K.", "numerical_tests": "In tests on three to fourteen oxide cells each, other k-points, a higher cutoff or HSE06 moved the value at 300 K by under 2%. Twice the atoms moved Al₂O₃'s by 2%, and SiO₂'s by −1 ± 8%. VASP's force constants, with our own sum, agreed within 3% in two cells.", "cautions": ["Some of these results are doubtful; see the notes after them."], "at_300_k_w_per_m_k": 0.793, "its_standard_error_over_the_cells": 0.02, "by_cell_at_300_k_w_per_m_k": {"1": 0.749, "2": 0.781, "3": 0.84, "4": 0.756, "5": 0.83, "6": 0.8}, "thermal_diffusivity_at_300_k_mm2_per_s": 0.315, "by_temperature_w_per_m_k": {"100 K": 0.437, "150 K": 0.576, "200 K": 0.675, "250 K": 0.744, "300 K": 0.793, "400 K": 0.851, "500 K": 0.883, "600 K": 0.902}, "notes_on_the_results": {"cautions": ["In cell 1, the Bragg reflections are near or over our limit for a glass, so there may be some crystalline order.", "In cell 3, some interpolated modes away from Γ are imaginary, and are left out."]}}, "minimum_thermal_conductivity": {"method": "Cahill and Pohl's formula, for comparison, with the speeds of sound from Voigt's averages of VASP's r²SCAN+rVV10 elastic constants. For those a learned potential proposed how the ions follow a strain.", "known_error": "For about 75 oxides and nitrides, the value at 300 K was a median 1.0 times the measured one, and 0.7 to 1.6 for eight in ten. Such cells' Young's moduli average about a fifth under the measured ones, so the speeds are probably a tenth low.", "longitudinal_and_transverse_speeds_km_per_s": [4.7, 2.3], "at_300_k_w_per_m_k": 0.85, "at_high_temperature_w_per_m_k": 0.94}, "thermodynamics": {"method": "Our harmonic sums over the same r²SCAN+rVV10 modes of our DFT code, at constant volume.", "known_error": "They weren't checked against measurements. They leave out anharmonicity, expansion, the glass transition and the configurational entropy.", "heat_capacity_j_per_g_k": {"100 K": 0.155, "150 K": 0.224, "200 K": 0.276, "250 K": 0.314, "300 K": 0.342, "400 K": 0.376, "500 K": 0.395, "600 K": 0.407}, "vibrational_entropy_at_300_k_j_per_k_and_mole_of_atoms": 22.1, "zero_point_energy_mev_per_atom": 62.2}, "vibrations": {"method": "Our sums over the same harmonic r²SCAN+rVV10 modes and Allen–Feldman diffusivities of our DFT code, with the cells pooled. A participation ratio is 1 where all atoms share a mode's energy equally.", "known_error": "They weren't checked against measurements. In four cells of various glasses, VASP's wavenumbers agreed within about 5 cm⁻¹ (root mean square). So small a cell describes the lowest band poorly, and overstates a localised mode's participation ratio.", "columns": ["per cent of the modes", "their mean diffusivity in mm²/s", "per cent of the conductivity at 300 K", "their mean participation ratio at Γ", "per cent of the infrared intensity at Γ, by the Born charges of every cell"], "by_wavenumber_per_cm": {"0 to 50": [2.3, 0.763, 7.1, 0.19, 0.4], "50 to 100": [9.9, 0.439, 17.3, 0.27, 1.4], "100 to 150": [11.6, 0.389, 17.7, 0.3, 2.0], "150 to 200": [9.8, 0.356, 13.3, 0.35, 4.9], "200 to 250": [8.9, 0.261, 8.5, 0.36, 6.5], "250 to 300": [6.9, 0.222, 5.3, 0.33, 9.0], "300 to 350": [6.1, 0.229, 4.6, 0.28, 11.7], "350 to 400": [6.3, 0.252, 4.9, 0.27, 13.4], "400 to 450": [6.5, 0.262, 4.9, 0.28, 16.6], "450 to 500": [7.1, 0.275, 5.2, 0.27, 11.1], "500 to 550": [6.2, 0.262, 4.0, 0.27, 8.9], "550 to 600": [5.8, 0.246, 3.2, 0.24, 4.6], "600 to 650": [5.0, 0.219, 2.2, 0.2, 4.3], "650 to 700": [4.0, 0.174, 1.3, 0.14, 3.0], "700 to 750": [2.5, 0.072, 0.3, 0.09, 1.2], "750 to 800": [0.9, 0.045, 0.1, 0.04, 0.7], "800 to 850": [0.3, 0.008, 0.0, 0.02, 0.3]}}, "dielectric_response": {"method": "Perturbation theory in r²SCAN+rVV10 by our DFT code, on a shifted 2×2×2 mesh, with the ions' part from the harmonic modes at Γ. One soft mode can dominate that part in a cell, so these are medians over every cell.", "known_error": "These weren't themselves checked against measurements. In 356 oxide cells both constants were a median 2% above those of a method in VASP, whose static constant erred by about 25% against measured oxides. That one was 1.6 to 1.8 times too high for five of nine films with much La or Zr, and only 0.4 to 0.6 of the four highest measured constants, those of Nb₂O₅, SrTa₂O₆, LaLuO₃ and a bismuth borate.", "electronic_dielectric_constant": 4.35, "static_dielectric_constant": 19.0, "mean_born_charges_e": {"Hf": 4.83, "In": 3.34, "O": -2.25, "Sn": 4.04, "Zn": 2.14}}, "notes_on_the_results": {"remarks": ["2 of the 6 melts showed Bragg peaks at first, and ended amorphous only when cooled again, faster."]}, "run_times": ["r²SCAN+rVV10 relaxation, perturbation theory with a field and Allen–Feldman sums in our DFT code, 6 runs (96 to 104 atoms): 600 to 879 s each on 16 vCPUs (AMD EPYC)."]}